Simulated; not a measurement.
{"formula": "ZnSnAs2", "space_group": "I-42d", "property": "the gap and the moments in a hybrid functional", "method": {"name": "a hybrid functional, starting from the crystal as relaxed in r²SCAN+rVV10", "program": "dft", "settings": {"hybrid": "r2SCANh"}, "run_in": "r²SCANh", "as_run": ["The DFT code calculated the crystal as relaxed in r²SCAN+rVV10, with no atom moved, in r²SCANh, which has 10% exact exchange at every range, with the rest of exchange and correlation from r²SCAN."], "in_general": "Bands and any moments are made self-consistent in the hybrid from the ground state's magnetic order, with atoms held and without spin–orbit coupling. The less a crystal screens, the more exact exchange it needs. In our tests against 125 nonmagnetic solids' measured gaps, HSE06 was mostly nearer where PBE0 gave under 5 eV, which averaged 0.5 too wide. PBE0 was nearer above. Beyond 6.5 eV both fell short. The DFT code gives the levels and the moments, and our own scripts find the band edges among them."}, "notes": ["The DFT code calculated the crystal as relaxed in r²SCAN+rVV10, with no atom moved, in r²SCANh, which has 10% exact exchange at every range, with the rest of exchange and correlation from r²SCAN."], "values": {"band_gap_by_r²SCANh_in_eV": 0.84}, "structure": {"cell": {"a": 5.84, "c": 11.715}, "sites": [["Zn", "4a", 0, 0, 0], ["Sn", "4b", 0, 0, 0.5], ["As", "8d", 0.2262, 0.25, 0.125]], "relaxed_in": "r²SCAN+rVV10", "starting_structure": "a measured one from the Crystallography Open Database"}, "notes_on_the_results": {"notes": ["Band gap (r²SCANh): 0.84 eV, direct, at Γ. r²SCAN+rVV10's own gap is 0.37 eV, and direct."]}, "run_times": {"this_calculation": ["r²SCANh single point (8 atoms, 75 k-points): 24 s on 16 vCPUs (Intel Xeon).", "r²SCANh single point with band energies (8 atoms, 75 k-points, bands at 2 k-points): 1.9 min on 16 vCPUs (Intel Xeon).", "Together these used 37 vCPU-minutes."]}}